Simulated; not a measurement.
{"formula": "La2MgZnTe5", "space_group": "Cmc2_1", "property": "self-trapping of a carrier as a small polaron", "of": {"carrier": "electron"}, "method": {"name": "r²SCAN+rVV10 supercell at one k-point, searched from several distortions in PBEsol, with the carrier's self-interaction avoided by taking its energy from an orbital of the distorted, neutral cell and its forces from a run with a twentieth of it", "program": "VASP 6.6.1, with our DFT code for the permittivities", "known_error": "In 34 cases in oxides and halides, of which only three were free holes, it agreed with measurement on whether a carrier traps itself."}, "notes": ["Only a few of the crystal's bonds and sites were distorted, so a trap elsewhere isn't ruled out.", "The values leave out spin–orbit coupling.", "The remaining notes are on the crystal's structure and ground state.", "Without spin–orbit coupling, a narrow gap in r²SCAN+rVV10 of a compound of Sb, Te, Hg or Tl can be too wide as well as too narrow.", "With spin–orbit coupling a gap in r²SCAN+rVV10 is usually too narrow, so it needn't be nearer the real one than the gap without."], "structure": {"cell": {"a": 4.366, "b": 19.011, "c": 12.95}, "sites": [["La", "4a", 0, 0.1132, 0], ["La", "4a", 0, 0.1307, 0.3839], ["Mg", "4a", 0, 0.2025, 0.6738], ["Zn", "4a", 0, 0.4367, 0.2318], ["Te", "4a", 0, 0.0468, 0.6246], ["Te", "4a", 0, 0.2861, 0.0231], ["Te", "4a", 0, 0.3103, 0.3335], ["Te", "4a", 0, 0.3544, 0.688], ["Te", "4a", 0, 0.4977, 0.9078]], "relaxed_in": "r²SCAN+rVV10", "starting_structure": "a calculated one from the Alexandria database"}, "values": {"trapping_energy_eV": 0.0}, "ground_state": {"method": "r²SCAN+rVV10", "program": "our DFT code", "energy_above_hull_meV_per_atom": 21, "magnetic_order": "none"}, "notes_on_the_results": {"notes": ["The supercell has 54 atoms, and its images lie 11.5 Å apart. In that cell, at one mean-value k-point, away from Γ, VASP relaxed two starting distortions with PBEsol, in which none bound the electron, and then the likeliest of them with r²SCAN+rVV10. In r²SCAN+rVV10, at that k-point, the undistorted cell's lowest empty orbital is 78% on La and 19% on Te, counting only what lies within spheres about the atoms, which would miss much of it if it is s-like.", "No self-trapped electron was found. From the likeliest starting structure it spread too far to count as localised in both functionals, even when the forces that it exerts on the atoms were artificially increased. So the trapping energy is given as 0. A large polaron, wider than the cell, isn't ruled out.", "A starting distortion around a single atom was calculated for La, and for no other element. Much of the conduction-band bottom lies on La, whose 4f levels r²SCAN+rVV10 puts too low, so the result is less certain than usual."]}, "run_times": {"this_property": ["Our DFT code, r²SCAN single point, 2 runs (18 atoms): 21 s (20 k-points) and 51 s (80 k-points) on 4 vCPUs (AMD EPYC).", "Our DFT code, r²SCAN single point with band energies (18 atoms, 20 k-points, bands at 48 k-points): 22 s on 16 vCPUs (AMD EPYC).", "Our DFT code, r²SCAN single point with band energies (18 atoms, 20 k-points, bands at 16 k-points): 34 s on 4 vCPUs (AMD EPYC).", "Our DFT code, r²SCAN DFPT Γ-point phonons, permittivity and Born charges with their ground state (18 atoms, 81 k-points, further k-points of its own for the field's response): 5.0 min on 16 vCPUs (AMD EPYC).", "pydefect, finite-size charge corrections: 2 s on 4 vCPUs (AMD EPYC)."]}}